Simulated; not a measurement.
{"formula": "Cu3P", "space_group": "P6_3cm", "property": "plasma frequency and Fermi velocity", "method": {"name": "r²SCAN", "program": "The DFT code and BoltzTraP2 26.3.1", "known_error": "In our tests on 28 metals, its plasma frequencies missed the measured ones by 13% in the median and were mostly too high, most of all in the magnets Fe and FeSn, at 1.7 and 2.6 times the measured."}, "notes": ["BoltzTraP2 interpolated the bands from 2660 irreducible k-points. The sums over the Fermi surface are at 300 K, without spin–orbit coupling. The plasma frequency is Drude's, unscreened. All electrons are taken to have one mean free path λ, which isn't calculated. Correlations that make electrons heavier are left out.", "The remaining notes are on the crystal's structure and ground state.", "A real form can lie above another if it is made at high pressure or temperature. DFT can also misrank two forms, as r²SCAN puts rutile above anatase, and hcp Co above bcc."], "caution": "The crystal's structure or ground state is in some doubt; see the notes after the results.", "values": {"plasma_frequency_eV": 2.07, "rms_fermi_velocity_1e5_m_per_s": 5.42, "resistivity_times_mean_free_path_1e-16_ohm_m2": 69.2, "lowest_plasma_frequency_eV": 2.03, "highest_plasma_frequency_eV": 2.14, "resistivity_times_mean_free_path_along_best_axis_1e-16_ohm_m2": 66.7, "resistivity_times_mean_free_path_along_worst_axis_1e-16_ohm_m2": 75.0}, "structure": {"cell": {"a": 6.911, "c": 7.131}, "sites": [["Cu", "2a", 0, 0, 0], ["Cu", "4b", "1/3", "2/3", 0.138], ["Cu", "6c", 0.2725, 0, 0.25], ["Cu", "6c", 0.3827, 0, 0.9014], ["P", "6c", 0.3311, 0, 0.5763]], "relaxed_in": "r²SCAN", "starting_structure": "a calculated one from the Materials Project"}, "ground_state": {"method": "r²SCAN", "program": "dft", "energy_above_hull_meV_per_atom": 50, "magnetic_order": "none"}, "notes_on_the_results": {"notes": ["The plasma frequency is 2.03 eV in the ab plane and 2.14 along c, with a root mean square of 2.07. On their own k-mesh, these sums have 0.068 states per eV and atom at the Fermi level.", "The resistivity times λ is 66.7 × 10⁻¹⁶ Ω m² in the ab plane and 75.0 along c, with a harmonic mean of 69.2.", "The remaining notes are on the crystal's structure and ground state.", "Another structure of this formula, one built by analogy with a form of Cu₃As, in space group I-43d, lies 39 meV per atom below the crystal."]}, "run_times": {"this_property": ["r²SCAN single point with band energies, 18 runs (24 atoms, 6×6×6 k-mesh): from 32 s (bands at 32 k-points) to 4.0 min (bands at 320 k-points) on 16 vCPUs (AMD EPYC), summing to 36 min.", "BoltzTraP2, band interpolation and Boltzmann transport, 6 runs (24 atoms, 7 bands): from 4 s (70 irreducible k-points) to 65 s (2,660 irreducible k-points) on 4 vCPUs, summing to 98 s.", "Together these used 9.6 vCPU-hours."]}}